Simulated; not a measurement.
{"formula": "VRhPd", "space_group": "I4mm", "property": "electric field gradients and quadrupole couplings", "method": {"name": "r²SCAN", "program": "our DFT code", "known_error": "In our tests on 74 crystals, none a known magnet or with a U, 83 quadrupole couplings lay typically 10% from the measured ones, but small ones can be far off, and in four salts with nearly degenerate d orbitals Fe's Mössbauer splittings were mostly 1.6 to 3 times too large."}, "notes": ["The gradients are for atoms at rest. Vzz is the tensor's principal value of largest size. A coupling is the size of eQVzz/h, for the isotope's tabulated quadrupole moment Q (Stone, IAEA, INDC(NDS)-0833, 2021).", "The gradient at Pd is what is left of large parts that cancel. In our repeats of gradients over 0.3 × 10²¹ V/m² that passed our other checks, our DFT code's and VASP's sizes differed by over a quarter at 3 of 36 sites of Pd and 12 of 55 of Pt.", "The gradients are those of the magnetic state, whose order, uneven filling of the orbitals or slight distortion can give a site a gradient or an asymmetry that the structure's symmetry forbids. Where it makes a site's atoms differ, the largest is given. An NQR line leaves out the hyperfine field of that order, which would split it.", "The remaining notes are on the crystal's structure and ground state.", "A non-collinear magnetic order, of which none was calculated, may be lower.", "r²SCAN can give a metal moments that are too large, or that the real one lacks, and can choose the wrong order."], "caution": "Some of these results are doubtful; see the notes after them.", "structure": {"cell": {"a": 2.752, "c": 11.119}, "sites": [["V", "2a", 0, 0, 0], ["Rh", "2a", 0, 0, 0.3525], ["Pd", "2a", 0, 0, 0.6661]], "relaxed_in": "r²SCAN", "starting_structure": "a calculated one from the Alexandria database"}, "values": {"sites": {"V": {"Vzz_1e21_V_per_m2": 0.96, "asymmetry": 0.09, "Vzz_axis": "at 55° to its shortest bond (to Rh)", "isotope": "51V", "quadrupole_coupling_size_MHz": 1.2, "highest_NQR_line_MHz": 0.257}, "Rh": {"Vzz_1e21_V_per_m2": 5.42, "asymmetry": 0.08}, "Pd": {"Vzz_1e21_V_per_m2": 4.99, "asymmetry": 0.06, "isotope": "105Pd", "quadrupole_coupling_size_MHz": 79.6, "highest_NQR_line_MHz": 23.9}}}, "ground_state": {"method": "r²SCAN", "program": "our DFT code", "energy_above_hull_meV_per_atom": 67, "magnetic_order": "antiferromagnetic"}, "notes_on_the_results": {"notes": ["Among the atoms of V, Vzz lies along 2 different directions.", "By Löwdin's projections, V's d orbitals hold 3.79 electrons, and dxy + dx²−y² − (dxz + dyz)/2 − dz² is +0.15, with z along the axis of Vzz. These counts move charge from anions to cations, so they compare only between sites with like neighbours, and to about 0.03 electron. A positive imbalance makes Vzz more positive, but uneven p orbitals, which aren't counted, often outweigh it.", "At Rh and Pd, a coarser mesh of k-points may change the gradient by up to a quarter, or by 0.04 × 10²¹ V/m² where it is small.", "The remaining notes are on the crystal's structure and ground state.", "In its magnetic order, a distortion strains the crystal by up to 0.2% and shifts atoms by up to 0.02 Å, which is averaged out in the structure that is given."]}, "run_times": {"this_property": ["Our DFT code, r²SCAN single point with electric field gradients, 2 runs (12 atoms, spin-polarised): 41 s (540 k-points) and 1.7 min (1,024 k-points) on 16 vCPUs (Intel Xeon).", "Our DFT code, r²SCAN single point (12 atoms, 1,600 k-points, spin-polarised): 2.9 min on 16 vCPUs (Intel Xeon).", "Together these used 84 vCPU-minutes."]}}